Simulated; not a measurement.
{"formula": "Cu2ZnSiTeS3", "space_group": "Cm", "property": "infrared spectrum", "method": {"name": "r²SCAN, from the harmonic vibrations at Γ and the Born charges", "program": "dft", "known_error": "In our tests of r²SCAN on 200 measured infrared and Raman lines of 41 crystals, half of the frequencies were within 1.6% and nine in ten within 7%, soft ones worst, but no intensity was compared with a measurement."}, "notes": ["By symmetry, the optical modes are 12A′ + 9A″, seen in both Raman and infrared spectra.", "Only a few kinds of bond are examined in naming a mode's motion, so it may also stretch others.", "The lines are at their harmonic, transverse frequencies. Stability away from Γ wasn't calculated. Intensities are areas, averaged over directions and for a mole of the formula as it's written. A relative one has the largest as 100. Brackets give the direction of the field that is absorbed. Only the main shares of the kinetic energy are given.", "The values leave out spin–orbit coupling.", "The remaining notes are on the crystal's structure and ground state.", "r²SCAN puts Cu's and Ag's filled d levels too high, so such a compound's gap is typically 0.6 to 1.1 eV too narrow, and can close."], "caution": "Some of these results are doubtful; see the notes after them.", "values": {"infrared_active_lines": 21, "strongest_line_cm-1": 443, "its_intensity_km_per_mol": 563, "total_intensity_km_per_mol": 2182, "highest_polar_longitudinal_frequency_cm-1": 501, "lines": [{"frequency_cm-1": 73, "symmetry": "A′ (⊥ b)", "relative_intensity": 1, "raman_active": true, "kinetic_energy": "Cu 49%, Zn 21%, Te 20%"}, {"frequency_cm-1": 76, "symmetry": "A″ (∥ b)", "relative_intensity": 1, "raman_active": true, "kinetic_energy": "Zn 49%, Cu 23%"}, {"frequency_cm-1": 86, "symmetry": "A″ (∥ b)", "relative_intensity": 0, "raman_active": true, "kinetic_energy": "Cu 85%"}, {"frequency_cm-1": 99, "symmetry": "A′ (⊥ b)", "relative_intensity": 0, "raman_active": true, "kinetic_energy": "Cu 60%, Te 26%"}, {"frequency_cm-1": 113, "symmetry": "A′ (⊥ b)", "relative_intensity": 0, "raman_active": true, "kinetic_energy": "Zn 58%, Cu 17%"}, {"frequency_cm-1": 115, "symmetry": "A″ (∥ b)", "relative_intensity": 0, "raman_active": true, "kinetic_energy": "Cu 86%"}, {"frequency_cm-1": 149, "symmetry": "A′ (⊥ b)", "relative_intensity": 4, "raman_active": true, "kinetic_energy": "Cu 66%, Te 27%"}, {"frequency_cm-1": 168, "symmetry": "A″ (∥ b)", "relative_intensity": 12, "raman_active": true, "kinetic_energy": "Cu 50%, Te 34%"}, {"frequency_cm-1": 186, "symmetry": "A′ (⊥ b)", "relative_intensity": 18, "raman_active": true, "kinetic_energy": "Zn 54%, Te 25%"}, {"frequency_cm-1": 194, "symmetry": "A″ (∥ b)", "relative_intensity": 12, "raman_active": true, "kinetic_energy": "S 34%, Zn 21%, Te 19%"}, {"frequency_cm-1": 201, "symmetry": "A′ (⊥ b)", "relative_intensity": 1, "raman_active": true, "kinetic_energy": "S 34%, Cu 23%, Te 22%"}, {"frequency_cm-1": 258, "symmetry": "A′ (⊥ b)", "relative_intensity": 15, "raman_active": true, "kinetic_energy": "S 72%, Cu 15%", "motion": "stretches Cu–S"}, {"frequency_cm-1": 261, "symmetry": "A″ (∥ b)", "relative_intensity": 1, "raman_active": true, "kinetic_energy": "S 93%", "motion": "stretches Cu–S"}, {"frequency_cm-1": 269, "symmetry": "A″ (∥ b)", "relative_intensity": 24, "raman_active": true, "kinetic_energy": "S 85%"}, {"frequency_cm-1": 289, "symmetry": "A′ (⊥ b)", "relative_intensity": 3, "raman_active": true, "kinetic_energy": "S 76%"}, {"frequency_cm-1": 295, "symmetry": "A′ (⊥ b)", "relative_intensity": 8, "raman_active": true, "kinetic_energy": "S 90%"}, {"frequency_cm-1": 303, "symmetry": "A″ (∥ b)", "relative_intensity": 2, "raman_active": true, "kinetic_energy": "S 91%", "motion": "stretches Cu–S"}, {"frequency_cm-1": 324, "symmetry": "A′ (⊥ b)", "relative_intensity": 11, "raman_active": true, "kinetic_energy": "S 81%"}, {"frequency_cm-1": 418, "symmetry": "A′ (⊥ b)", "relative_intensity": 77, "raman_active": true, "kinetic_energy": "Si 65%, S 32%"}, {"frequency_cm-1": 443, "symmetry": "A″ (∥ b)", "relative_intensity": 100, "raman_active": true, "kinetic_energy": "Si 60%, S 39%", "motion": "stretches Si–S"}, {"frequency_cm-1": 479, "symmetry": "A′ (⊥ b)", "relative_intensity": 95, "raman_active": true, "kinetic_energy": "Si 62%, S 38%", "motion": "stretches Si–S"}]}, "structure": {"cell": {"a": 7.723, "b": 7.565, "c": 6.612, "beta": 124.77}, "sites": [["Cu", "4b", 0, 0.2187, 0], ["Zn", "2a", 0.4912, 0, 0.46], ["Si", "2a", 0.9632, 0, 0.4617], ["Te", "2a", 0.3554, 0, 0.7403], ["S", "2a", 0.8618, 0, 0.7052], ["S", "4b", 0.3581, 0.2681, 0.2246]], "relaxed_in": "r²SCAN", "starting_structure": "a calculated one from the Open Quantum Materials Database"}, "ground_state": {"method": "r²SCAN", "program": "dft", "energy_above_hull_meV_per_atom": 50, "magnetic_order": "none"}, "notes_on_the_results": {"notes": ["The second strongest line, at 479 cm⁻¹, is 95% as strong as the strongest, so a small error could make them change places.", "The Born charges, as means over directions and each element's atoms, are 0.71 for Cu, 2.19 for Zn, 2.87 for Si, −1.01 for Te and −1.82 for S. A line's dipole needn't follow from the mean Born charges, since their principal values run from 1.67 to 2.47 for Zn, from −1.67 to −0.43 for Te and from −2.73 to −1.13 for S."]}, "run_times": {"this_property": ["r²SCAN DFPT Γ-point phonons, permittivity and Born charges with their ground state (8 atoms, 128 k-points, further k-points of its own for the field's response): 55 s on 16 vCPUs (AMD EPYC)."]}}